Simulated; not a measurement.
{"reaction": "[Cr(C₂H₈NO)(OH)(H₂O)₄]³⁺ + C₂H₇NO ⇌ [Cr(C₂H₇NO)(C₂H₈NO)(OH)(H₂O)₂]³⁺ + 2 H₂O", "what": "Binding of C₂H₇NO, to give Cr(III) with 2 × ethanolamine, at a net charge of +3", "ligand": {"name": "ethanolamine", "as_a_neutral_molecule": "C₂H₇NO", "SMILES_without_its_movable_protons,_and_with_its_donors_numbered": "[NH2:1]CC[O-:2]"}, "about": "An equilibrium in water at 25 °C and infinite dilution, of the sort that decides what wet etches, cleans and polishes dissolve and keep in solution. A complex here has one central atom, and is given in its lowest form found, with whatever number of bound waters that has. Ions and ligands are crossed to fill series, so many of these species would really precipitate, polymerise or react further, or form too slowly to be seen, and none of that is considered.", "series": ["Binding of C₂H₇NO, to give M(III) with 2 × ethanolamine, at a net charge of +3", "Binding of L, with a charge of 0, to give Cr(III) with 2 × L, at a net charge of +3", "Binding of C₂H₇NO, to give Cr(III) with n × ethanolamine, at a net charge of +3"], "method": {"solvent": "There are two models of the water, both inside a continuum. The fuller one gives each solute 12 explicit outer waters, beyond any that are bound to its centre. The other has no outer waters. The continuum has no hydrogen bonds, and hydrates small or highly charged ions too weakly, so without outer waters a reaction that neutralises charge is often too favourable by many powers of ten.", "structures": "The learned potential OrbMol-v2, with a cheap continuum and corrections from DFT, searched the number of bound waters, the donors, the protons' places, the shape and the conformation. The lowest forms were then relaxed in B3LYP-D4 by PySCF, in C-PCM water with SMD's radii, with def2-SVP on H to F, def2-TZVP on heavier atoms (less the main groups' f functions), and diffuse functions on N, chalcogens and halogens. They were ranked by their free energy in ωB97M-V, the main method, less 8 kJ/mol for each bound water, which is our estimate of its gain from outer waters. The lowest was given outer waters, as were any close second and any likely form with one or two more bound waters, which may last only among outer ones. The lowest of those was then taken, by that method and the potential's vibrations, or by DFT's own where those were in doubt. It's used in every method. The model with no outer waters uses the form from which that cluster was begun, which needn't be its own lowest. Except under its clusters, a species is described below as it is with no outer waters.", "outer_waters": "The learned potential searched about 250 arrangements of the outer waters on that form, and B3LYP-D4 relaxed the whole of the likeliest cluster in which the solute keeps its protons and ligands. Its vibrations are from one-sided differences of DFT's forces, less the potential's estimate of their anharmonic error. A solute X has the chemical potential of X(H₂O)₁₂, less that of (H₂O)₁₂ at a twelfth of the liquid's concentration. One minimum so stands for the liquid's many arrangements. Bound waters may come off as it relaxes, which leaves more than 12 outer ones, and those further ones are subtracted at water's own chemical potential. The solute's conformation isn't searched again among the waters, so it may keep an inner hydrogen bond that they would really open. A free ligand, or an ion with only water's ligands, usually has the mean of two or three independent searches. Any CCSD(T) value with outer waters is ωB97M-V's, plus what CCSD(T) changes in the reaction without them, in which each proton is for this counted as H₃O⁺ less H₂O. There is none if a species has another form among the waters.", "free_energies": "All methods share the terms for nuclear motion: a rigid rotor with B3LYP-D4's unscaled harmonic vibrations, from differences of its forces, with Grimme's free-rotor entropy for modes under about 100 cm⁻¹. Small imaginary wavenumbers, which waters' nearly free turns often give, count as real. The terms include the spin's multiplicity and the symmetry number, which for a complex and its clusters is that of its donors on the nearest ideal polyhedron, halved if it's chiral and its ligand isn't. A linear complex has the whole molecule's, if that is larger. Other forms, conformers and orbital degeneracy aren't counted. Solutes are at 1 mol/L, and water is the pure liquid.", "energies": "Final energies are single points by PySCF, in the def2-TZVPD basis with density fitting, in SMD's continuum of water at 25 °C, with SMD18's radii for Br and I and at least 2 Å for each metal. Elements past Kr have def2's scalar-relativistic core potentials, and there is no other relativity, no spin–orbit coupling and no counterpoise correction. The second continuum is C-PCM, with 1.2 times the van der Waals radii (1.32 Å for H, and at least 2.4 Å for metals) and no surface tensions. The values in a vacuum are on the same structures. There most ions with two or more negative charges don't bind their last electrons, which only the basis holds in. Open shells are unrestricted. Several fillings of the centre's open shell were tried where its levels lie close.", "water": "With outer waters, a water molecule's chemical potential is the step from (H₂O)₁₂ to (H₂O)₁₃, by the means of about 16 searches of each. Without them, it's that of one molecule in the continuum, at 55.34 mol/L.", "properties": "Charges, spins and Wiberg's bond orders are of ωB97M-V's orbitals in SMD, in intrinsic atomic orbitals that are built on the free atoms' Hartree–Fock orbitals. The frontier levels are that calculation's too, where the lowest empty one is often a diffuse state, and the dipole is about the centre of mass.", "tests": "Of 464 species that were searched again with twice the starts, 13 came out over 14 kJ/mol lower with outer waters, which is 2.5 powers of ten in a constant, and 13 as much higher. The largest fall was 25 kJ/mol. Of 925 searches of outer waters on ions that had several, 1 ended over 25 kJ/mol above their middle one, or the lower of two. Such a stray is left out, but wouldn't be noticed in a complex with a ligand, which nearly always has only one. In 189 reactions with no outer waters, ωB97M-V/def2-QZVPPD was 2.9 kJ/mol from the main method on average (4.2% of their free energies' mean size). In 189 reactions with no outer waters, ωB97M-V by Psi4 was 0.9 kJ/mol from the main method on average (1.3% of their free energies' mean size).", "runs": "The runs below include those on rival forms, whose warnings needn't apply to the forms that are used."}, "results": [{"model": "with 12 outer waters", "equation": "[Cr(C₂H₈NO)(OH)(H₂O)₄]³⁺ + C₂H₇NO ⇌ [Cr(C₂H₇NO)(C₂H₈NO)(OH)(H₂O)₂]³⁺ + 2 H₂O", "known_error": "Against 553 binding constants that were measured, or follow from measured constants, ωB97M-V's values with 12 outer waters were 2.5 powers of ten off on average (50% of their mean size), with a mean error of +1.8. The other methods' average misses were: PBE0-D3(BJ) 3.3, r²SCAN-D4 2.9, CCSD(T) 2.5 (on 131). Between like-charged cases that differ only in the ion or the ligand, the 2741 changes were off by 67% of their measured mean size, and 92% of the 1754 of a power of ten or more had the right sign. Within one oxidation state, the 2708 changes were off by 67% of their measured mean size, and 92% of the 1736 of a power of ten or more had the right sign. The check of ωB97M-V, whose marks were 2 powers of ten, 50% and 85%, was missed. For the 172 with a ligand that we class, like this one, as binding by two donors, the mean error was +2.3, with a standard deviation of 1.8. For the 16 with this ion, the mean error was +0.8, with a standard deviation of 3.0. Too few have this case's charges or this ligand to give an error for those.", "scatter": "Independent searches of one solute's outer waters scatter by about 6 kJ/mol, which here is a standard deviation of about 1.5 in the value.", "log₁₀ K of binding": {"ωB97M-V": 6.2, "PBE0-D3(BJ)": 7.5, "r²SCAN-D4": 6.2}, "agreement": "The 3 methods agree in sign, and span 1.3, or 21% of ωB97M-V's value. They share the structures and the model of the water, whose errors aren't in that spread."}, {"model": "with no outer waters", "equation": "[Cr(C₂H₈NO)(OH)(H₂O)₄]³⁺ + C₂H₇NO ⇌ [Cr(C₂H₇NO)(C₂H₈NO)(OH)(H₂O)₂]³⁺ + 2 H₂O", "known_error": "Against 553 binding constants that were measured, or follow from measured constants, ωB97M-V's values with no outer waters were 9.3 powers of ten off on average (185% of their mean size), with a mean error of +9.3. The other methods' average misses were: PBE0-D3(BJ) 10.0, r²SCAN-D4 10.1, LC-ωPBE-D3(BJ) 10.4, CCSD(T) 9.1 (on 188). Between like-charged cases that differ only in the ion or the ligand, the 2741 changes were off by 121% of their measured mean size, and 93% of the 1754 of a power of ten or more had the right sign. Within one oxidation state, the 2708 changes were off by 120% of their measured mean size, and 93% of the 1736 of a power of ten or more had the right sign. The check of ωB97M-V, whose marks were 2 powers of ten, 50% and 85%, was missed. For the 172 with a ligand that we class, like this one, as binding by two donors, the mean error was +9.8, with a standard deviation of 4.6. For the 16 with this ion, the mean error was +14.1, with a standard deviation of 9.2. Too few have this case's charges or this ligand to give an error for those.", "log₁₀ K of binding": {"ωB97M-V": 8.6, "PBE0-D3(BJ)": 9.4, "r²SCAN-D4": 8.7, "LC-ωPBE-D3(BJ)": 10.4}, "agreement": "The 4 methods agree in sign, and span 1.8, or 21% of ωB97M-V's value. They share the structures and the model of the water, whose errors aren't in that spread.", "in_another_continuum": {"ωB97M-V in C-PCM": 10.3}}], "free_energy's_parts_kJ_per_mol": {"ωB97M-V energy in a vacuum": -108.2, "ωB97M-V SMD solvation": 56.9, "B3LYP-D4 nuclear motion, with spin and symmetry": 2.0, "total with no outer waters": -49.3, "ωB97M-V change to the model with outer waters": 13.9, "total with 12 outer waters": -35.3}, "species": [{"species": "[Cr(C₂H₈NO)(OH)(H₂O)₄]³⁺", "spin": "quartet", "spins_tried": ["quartet"], "ωB97M-V_⟨S²⟩": 3.766, "coordination_number": 6, "shape": "octahedral", "opposite_each_other": ["H₂O and H₂O", "H₂O and OH", "H₂O and alcohol OH of C₂H₈NO"], "bonds_to_the_centre": [{"donor": "alcohol OH of C₂H₈NO", "B3LYP-D4_lengths_Å": [2.013], "ωB97M-V_bond_orders": [0.34]}, {"donor": "OH", "B3LYP-D4_lengths_Å": [1.867], "ωB97M-V_bond_orders": [0.65]}, {"donor": "H₂O", "B3LYP-D4_lengths_Å": [2.014, 2.019, 2.024, 2.067], "ωB97M-V_bond_orders": [0.34, 0.34, 0.33, 0.27]}], "ωB97M-V_charges_e": {"Cr": 1.58, "C₂H₈NO": 1.11, "H₂O, on average": 0.2, "OH": -0.47}, "ωB97M-V_spin_on_the_centre": 2.91, "the_ligands'_movable_protons_are_on": {"amine N": 1, "alcohol O, bound to the centre": 1}, "most_positive_proton": {"on": "O", "ωB97M-V_charge_e": 0.45, "B3LYP-D4_bond_length_Å": 0.974}, "ωB97M-V_levels_eV": {"highest filled": -10.709, "lowest empty": -0.069}, "ωB97M-V_dipole_D": 5.24, "ωB97M-V_SMD_solvation_energy_kJ_per_mol": -1784.1, "B3LYP-D4_zero_point_energy_kJ_per_mol": 601.4, "symmetry_number": 1, "searched": {"relaxations by the learned potential": 352, "constitutions ranked by DFT": 20, "forms that DFT began to relax": 9}, "other_forms": [{"form": "[Cr(C₂H₇NO)(H₂O)₅]³⁺", "spin": "quartet", "shape": "octahedral", "donors": {"alcohol O of C₂H₇NO": 1, "H₂O": 5}, "the_ligands'_movable_protons_are_on": {"amine N": 1}, "free_energy_above_it_with_no_outer_waters_kJ_per_mol": {"ωB97M-V": -2.2, "PBE0-D3(BJ)": -0.1, "r²SCAN-D4": -4.2, "LC-ωPBE-D3(BJ)": -0.6}}, {"form": "[Cr(C₂H₇NO)(H₂O)₄]³⁺", "spin": "quartet", "shape": "octahedral", "donors": {"amine N of C₂H₇NO": 1, "alcohol OH of C₂H₇NO": 1, "H₂O": 4}, "the_ligands'_movable_protons_are_on": {"alcohol O, bound to the centre": 1}, "free_energy_above_it_with_no_outer_waters_kJ_per_mol": {"ωB97M-V": -0.5, "PBE0-D3(BJ)": 1.7, "r²SCAN-D4": 7.1, "LC-ωPBE-D3(BJ)": -3.8}}], "forms_compared_with_outer_waters": {"about": "Each is from its own search, and as DFT left it. Their free energies are by ωB97M-V and B3LYP-D4's vibrations, since the learned potential's were in doubt here.", "forms": [{"form": "[Cr(C₂H₈NO)(OH)(H₂O)₄]³⁺", "spin": "quartet", "shape": "octahedral", "donors": {"alcohol OH of C₂H₈NO": 1, "H₂O": 4, "OH": 1}, "the_ligands'_movable_protons_are_on": {"amine N": 1, "alcohol O, bound to the centre": 1}, "free_energy_kJ_per_mol": 0}, {"form": "[Cr(C₂H₇NO)(H₂O)₅]³⁺", "spin": "quartet", "shape": "octahedral", "donors": {"alcohol O of C₂H₇NO": 1, "H₂O": 5}, "the_ligands'_movable_protons_are_on": {"amine N": 1}, "free_energy_kJ_per_mol": 4}]}, "its_clusters_with_outer_waters": [{"hydrogen_bonds_given_to_the_outer_waters": 10, "hydrogen_bonds_taken_from_them": 1, "ωB97M-V_charge_on_them_e": 0.77, "B3LYP-D4_bonds_to_the_centre_Å": {"alcohol OH of C₂H₈NO": [2.004], "OH": [1.91], "H₂O": [2.003, 2.013, 2.02, 2.05]}, "ωB97M-V_chemical_potential_less_that_with_no_outer_waters_kJ_per_mol": -65.8}]}, {"species": "C₂H₇NO", "spin": "singlet", "the_ligands'_movable_protons_are_on": {"alcohol O": 1}, "most_positive_proton": {"on": "O", "ωB97M-V_charge_e": 0.397, "B3LYP-D4_bond_length_Å": 0.97}, "ωB97M-V_most_negative_donor's_charge_e": -0.72, "ωB97M-V_levels_eV": {"highest filled": -9.259, "lowest empty": 1.244}, "ωB97M-V_dipole_D": 1.69, "ωB97M-V_SMD_solvation_energy_kJ_per_mol": -39.8, "B3LYP-D4_zero_point_energy_kJ_per_mol": 255.5, "symmetry_number": 1, "searched": {"relaxations by the learned potential": 132, "constitutions ranked by DFT": 2, "forms that DFT began to relax": 4}, "its_clusters_with_outer_waters": [{"hydrogen_bonds_given_to_the_outer_waters": 1, "hydrogen_bonds_taken_from_them": 3, "ωB97M-V_charge_on_them_e": -0.17, "ωB97M-V_chemical_potential_less_that_with_no_outer_waters_kJ_per_mol": 5.1}, {"hydrogen_bonds_given_to_the_outer_waters": 2, "hydrogen_bonds_taken_from_them": 3, "ωB97M-V_charge_on_them_e": -0.16, "ωB97M-V_chemical_potential_less_that_with_no_outer_waters_kJ_per_mol": 7.3}, {"hydrogen_bonds_given_to_the_outer_waters": 1, "hydrogen_bonds_taken_from_them": 2, "ωB97M-V_charge_on_them_e": -0.12, "ωB97M-V_chemical_potential_less_that_with_no_outer_waters_kJ_per_mol": 11.8}]}, {"species": "[Cr(C₂H₇NO)(C₂H₈NO)(OH)(H₂O)₂]³⁺", "spin": "quartet", "spins_tried": ["quartet"], "ωB97M-V_⟨S²⟩": 3.769, "coordination_number": 6, "shape": "octahedral", "opposite_each_other": ["H₂O and H₂O", "OH and alcohol OH of C₂H₇NO", "alcohol OH of C₂H₈NO and amine N of C₂H₇NO"], "bonds_to_the_centre": [{"donor": "alcohol OH of C₂H₈NO", "B3LYP-D4_lengths_Å": [2.056], "ωB97M-V_bond_orders": [0.29]}, {"donor": "amine N of C₂H₇NO", "B3LYP-D4_lengths_Å": [2.06], "ωB97M-V_bond_orders": [0.43]}, {"donor": "alcohol OH of C₂H₇NO", "B3LYP-D4_lengths_Å": [2.061], "ωB97M-V_bond_orders": [0.28]}, {"donor": "OH", "B3LYP-D4_lengths_Å": [1.876], "ωB97M-V_bond_orders": [0.63]}, {"donor": "H₂O", "B3LYP-D4_lengths_Å": [2.017, 2.026], "ωB97M-V_bond_orders": [0.34, 0.33]}], "ωB97M-V_charges_e": {"Cr": 1.52, "C₂H₈NO": 1.08, "C₂H₇NO": 0.48, "H₂O, on average": 0.2, "OH": -0.48}, "ωB97M-V_spin_on_the_centre": 2.94, "the_ligands'_movable_protons_are_on": {"amine N": 1, "alcohol O, bound to the centre": 2}, "most_positive_proton": {"on": "O", "ωB97M-V_charge_e": 0.449, "B3LYP-D4_bond_length_Å": 0.973}, "ωB97M-V_levels_eV": {"highest filled": -10.563, "lowest empty": 0.143}, "ωB97M-V_dipole_D": 6.74, "ωB97M-V_SMD_solvation_energy_kJ_per_mol": -1705.4, "B3LYP-D4_zero_point_energy_kJ_per_mol": 739.4, "symmetry_number": 1, "searched": {"relaxations by the learned potential": 220, "constitutions ranked by DFT": 27, "forms that DFT began to relax": 9}, "other_forms": [{"form": "[Cr(C₂H₇NO)(C₂H₈NO)(OH)(H₂O)₃]³⁺", "spin": "quartet", "shape": "octahedral", "donors": {"alcohol OH of C₂H₈NO": 1, "amine N of C₂H₇NO": 1, "H₂O": 3, "OH": 1}, "the_ligands'_movable_protons_are_on": {"amine N": 1, "alcohol O, bound to the centre": 1, "alcohol O": 1}, "free_energy_above_it_with_no_outer_waters_kJ_per_mol": {"ωB97M-V": 11.4, "PBE0-D3(BJ)": 8.9, "r²SCAN-D4": 7.8, "LC-ωPBE-D3(BJ)": 14.9}}, {"form": "[Cr(C₂H₇NO)₂(H₂O)₄]³⁺", "spin": "quartet", "shape": "octahedral", "donors": {"amine N of C₂H₇NO": 2, "H₂O": 4}, "the_ligands'_movable_protons_are_on": {"alcohol O": 2}, "free_energy_above_it_with_no_outer_waters_kJ_per_mol": {"ωB97M-V": 26.6, "PBE0-D3(BJ)": 23.3, "r²SCAN-D4": 26.3, "LC-ωPBE-D3(BJ)": 29.4}}], "B3LYP-D4_harmonic_wavenumbers_cm⁻¹": "42 79 88 116 135 154 167 177 185 192 200 207 220 251 272 288 293 318 337 353 364 386 391 415 427 430 471 492 519 533 573 579 698 707 743 792 846 871 881 895 963 997 1002 1023 1067 1080 1120 1138 1157 1189 1226 1279 1284 1317 1341 1383 1385 1418 1426 1440 1448 1448 1460 1466 1534 1571 1579 1591 1616 1624 2735 3073 3086 3096 3098 3144 3154 3159 3169 3448 3458 3509 3528 3721 3723 3730 3746 3780 3798 3799", "B3LYP-D4_atoms_Å": "Cr 0.000 0.000 0.000; N -1.122 -3.525 0.616; C 0.092 -3.919 -0.152; C 1.240 -2.951 0.047; O 1.017 -1.681 -0.606; H -0.961 -3.595 1.629; H -1.913 -4.141 0.394; H -0.187 -3.977 -1.213; H 0.401 -4.918 0.184; H 1.409 -2.729 1.108; H 2.155 -3.389 -0.374; N -0.733 1.844 0.552; C 0.387 2.733 0.962; C 1.532 2.540 -0.008; O 1.739 1.104 -0.082; H -1.415 1.761 1.313; H -1.236 2.249 -0.245; H 0.693 2.443 1.976; H 0.070 3.786 0.977; H 1.283 2.915 -1.013; H 2.451 3.021 0.353; O 0.395 -0.377 1.942; O -0.345 0.450 -1.945; O -1.633 -0.918 0.101; H 1.061 -1.786 -1.572; H 2.413 0.872 -0.744; H 1.326 -0.347 2.222; H 0.011 -1.187 2.319; H -0.965 -0.130 -2.420; H 0.417 0.596 -2.532; H -2.292 -0.547 0.708; H -1.411 -2.518 0.408", "forms_compared_with_outer_waters": {"about": "Each is from its own search, and as DFT left it. Their free energies are by ωB97M-V and the learned potential's vibrations, and are unsure by about 10 kJ/mol. ", "forms": [{"form": "[Cr(C₂H₇NO)(C₂H₈NO)(OH)(H₂O)₂]³⁺", "spin": "quartet", "shape": "octahedral", "donors": {"alcohol OH of C₂H₈NO": 1, "amine N of C₂H₇NO": 1, "alcohol OH of C₂H₇NO": 1, "H₂O": 2, "OH": 1}, "the_ligands'_movable_protons_are_on": {"amine N": 1, "alcohol O, bound to the centre": 2}, "free_energy_kJ_per_mol": 0}, {"form": "[Cr(C₂H₇NO)(C₂H₈NO)(OH)(H₂O)₃]³⁺", "spin": "quartet", "shape": "octahedral", "donors": {"alcohol OH of C₂H₈NO": 1, "amine N of C₂H₇NO": 1, "H₂O": 3, "OH": 1}, "the_ligands'_movable_protons_are_on": {"amine N": 1, "alcohol O, bound to the centre": 1, "alcohol O": 1}, "free_energy_kJ_per_mol": 26}]}, "its_clusters_with_outer_waters": [{"hydrogen_bonds_given_to_the_outer_waters": 9, "hydrogen_bonds_taken_from_them": 1, "ωB97M-V_charge_on_them_e": 0.62, "B3LYP-D4_bonds_to_the_centre_Å": {"alcohol OH of C₂H₇NO": [2.043], "alcohol OH of C₂H₈NO": [2.05], "amine N of C₂H₇NO": [2.071], "OH": [1.899], "H₂O": [1.982, 2.023]}, "ωB97M-V_chemical_potential_less_that_with_no_outer_waters_kJ_per_mol": -61.9}], "the_first_cluster's_B3LYP-D4_atoms_Å": "Cr 0.000 0.000 0.000; N -1.261 -3.386 0.743; C -0.239 -3.924 -0.188; C 0.959 -3.001 -0.315; O 0.606 -1.738 -0.902; H -0.949 -3.397 1.727; H -2.154 -3.903 0.652; H -0.719 -4.063 -1.166; H 0.091 -4.905 0.181; H 1.411 -2.790 0.662; H 1.713 -3.484 -0.953; N -0.360 1.886 0.776; C 0.926 2.605 0.961; C 1.818 2.299 -0.226; O 1.811 0.867 -0.379; H -0.871 1.833 1.660; H -0.963 2.395 0.122; H 1.387 2.233 1.886; H 0.767 3.689 1.058; H 1.431 2.766 -1.146; H 2.845 2.648 -0.049; O 0.728 -0.552 1.759; O -0.685 0.642 -1.792; O -1.718 -0.671 0.455; H 0.267 -1.884 -1.834; H 2.379 0.573 -1.163; H 1.710 -0.735 1.840; H 0.234 -1.225 2.316; H -1.484 0.165 -2.144; H -0.034 0.629 -2.541; H -1.990 -0.491 1.379; H -1.476 -2.372 0.544; O -3.975 -1.550 -0.621; H -3.944 -2.524 -0.502; H -3.123 -1.210 -0.223; O -2.785 -0.521 3.074; H -2.848 0.298 3.588; H -3.697 -0.698 2.729; O -5.184 -0.992 1.849; H -5.669 -1.779 2.140; H -4.871 -1.203 0.938; O -2.678 -0.829 -2.886; H -3.290 -1.138 -2.167; H -3.234 -0.440 -3.577; O -0.617 -2.237 3.285; H -1.429 -1.695 3.399; H -0.143 -2.249 4.153; O 3.303 -1.019 2.063; H 3.698 -1.460 1.296; H 3.395 -1.659 2.809; O -0.337 -2.124 -3.349; H -1.274 -1.815 -3.285; H -0.358 -3.026 -3.700; O 3.229 0.198 -2.443; H 3.602 -0.695 -2.388; H 2.498 0.142 -3.107; O 0.954 -2.210 5.517; H 0.794 -2.884 6.195; H 1.836 -2.429 5.139; O -3.870 -4.321 -0.057; H -4.572 -4.589 0.556; H -3.923 -4.953 -0.791; O 0.957 0.196 -3.912; H 0.562 -0.705 -3.969; H 0.824 0.612 -4.777; O 3.392 -2.728 4.246; H 4.171 -2.582 4.808; H 3.449 -3.663 3.986"}], "run_times": ["a search by a learned potential (OrbMol-v2, with a cheap continuum), with single points and forces by B3LYP-D4 in C-PCM water in PySCF, 2 runs (30 atoms): 775 to 811 s each on 8 vCPUs (AMD EPYC).", "relaxation of the likeliest forms by B3LYP-D4 in C-PCM water, in PySCF, 2 runs (27 to 35 atoms): 1,101 to 1,585 s each on 16 vCPUs (AMD EPYC).", "a search by a learned potential (OrbMol-v2, with a cheap continuum), with single points by B3LYP-D4 in C-PCM water in PySCF, 2 runs (3 to 11 atoms): 18 to 53 s each on 8 vCPUs (AMD EPYC).", "relaxation of the likeliest forms by B3LYP-D4 in C-PCM water, in PySCF, 2 runs (3 to 11 atoms): 17 to 141 s each on 4 vCPUs (AMD EPYC, Intel Xeon).", "vibrations by B3LYP-D4 in C-PCM water, in PySCF, 2 runs (3 to 11 atoms): 5 to 93 s each on 4 vCPUs (AMD EPYC).", "def2-TZVPD single points in PySCF, in four functionals in SMD water, and in ωB97M-V also in C-PCM and a vacuum, 8 runs (3 to 27 atoms): 11 to 1,796 s each on 4 vCPUs (AMD EPYC, Intel Xeon).", "vibrations by B3LYP-D4 in C-PCM water, in PySCF, 3 runs (24 to 27 atoms): 755 to 1,088 s each on 16 vCPUs (AMD EPYC, Intel Xeon).", "a search of outer waters by a learned potential (OrbMol-v2, with a cheap continuum), 7 runs (47 to 71 atoms): 714 to 1,854 s each on 32 vCPUs (AMD EPYC, Intel Xeon).", "relaxation with outer waters by B3LYP-D4 in C-PCM water, in PySCF, 4 runs (63 to 71 atoms): 1,698 to 2,611 s each on 32 vCPUs (AMD EPYC, Intel Xeon).", "def2-TZVPD single points in PySCF, in three functionals in SMD water, 4 runs (63 to 71 atoms): 1,311 to 2,091 s each on 32 vCPUs (AMD EPYC).", "vibrations with outer waters by B3LYP-D4 in C-PCM water, in PySCF, 19 runs (47 to 68 atoms): 1,372 to 3,380 s each on 32 vCPUs (AMD EPYC, Intel Xeon).", "relaxation with outer waters by B3LYP-D4 in C-PCM water, in PySCF, 3 runs (47 atoms): 538 to 702 s each on 16 vCPUs (AMD EPYC, Intel Xeon).", "def2-TZVPD single points in PySCF, in three functionals in SMD water, 3 runs (47 atoms): 525 to 558 s each on 16 vCPUs (AMD EPYC, Intel Xeon).", "a search by a learned potential (OrbMol-v2, with a cheap continuum), with single points and forces by B3LYP-D4 in C-PCM water in PySCF (38 atoms): 1,583 s on 16 vCPUs (Intel Xeon).", "def2-TZVPD single points in PySCF, in four functionals in SMD water, and in ωB97M-V also in C-PCM and a vacuum, 4 runs (32 to 35 atoms): 1,062 to 1,613 s each on 8 vCPUs (AMD EPYC, Intel Xeon).", "vibrations by B3LYP-D4 in C-PCM water, in PySCF, 3 runs (32 to 35 atoms): 995 to 1,630 s each on 32 vCPUs (AMD EPYC, Intel Xeon)."]}